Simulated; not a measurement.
{"formula": "Y5Si4", "space_group": "Pnma", "property": "pair of antisites", "of": {"defect": "Si and Y on each other's sites", "charge": 0}, "method": {"name": "r²SCAN supercell, relaxed in a fixed cell", "program": "dft", "known_error": "It wasn't checked against measurement; in seven tests a larger cell changed it by up to 0.34 eV, and may change it by more where the two atoms aren't neighbours or leave their sites."}, "notes": ["Those differ slightly, which adds to the error of any difference between the runs, and can by itself fail a check.", "An element's sites are numbered in the order in which the structure lists them."], "caution": "The crystal's structure or ground state is in some doubt; see the notes after the results.", "structure": {"cell": {"a": 7.468, "b": 14.657, "c": 7.683}, "sites": [["Y", "4c", 0.1411, 0.25, 0.0099], ["Y", "8d", 0.0333, 0.598, 0.6835], ["Y", "8d", 0.1862, 0.622, 0.1788], ["Si", "4c", 0.0173, 0.25, 0.6012], ["Si", "4c", 0.2561, 0.25, 0.375], ["Si", "8d", 0.1406, 0.0416, 0.9743]], "relaxed_in": "r²SCAN", "starting_structure": "a calculated one from the Materials Project"}, "values": {"energy_to_exchange_two_nearby_atoms_eV": null}, "ground_state": {"method": "r²SCAN", "program": "dft", "energy_above_hull_meV_per_atom": 12, "magnetic_order": "ferromagnetic", "kind_of_order_is_decided_in_this_method": false}, "notes_on_the_results": {"notes": ["Its energy isn't settled. Of the 39 atoms over 5.1 Å away, it moves 7 by more than the 0.5 Å that is allowed. The largest such move is Si's 1.07 Å, so the supercell may be too small for it, or the crystal unstable. With both atoms back on their own sites, the supercell doesn't return to the crystal's state, but stays 0.26 eV above it. In a supercell of 72 atoms that repeats every 10.7 Å, the calculation gave 3.24 eV for the exchange of Si1–Y3 (5.61 Å). Relaxed again without the swap, the supercell stays 0.26 eV above the undistorted crystal, so the swap is set against the undistorted one, with only 0.05 eV taken off for that. The cell's net moment changed by −19.05 μB. A lone swap's energy in this crystal may be very different, so nothing here counts as a value. A learned potential (PET-OMat) gave DFT its first guess.", "The remaining notes are on the crystal's structure and ground state.", "The magnetic order is undecided, since the lowest states are too close to rank with confidence. DFT often gives a metal weak moments that the real one lacks, so this one's may not be real."]}, "run_times": {"this_property": ["The learned potential PET-OMat, relaxations of a supercell with an antisite pair, 2 runs (72 atoms): 75 s (17 defect positions) and 91 s (16 defect positions) on 16 vCPUs (AMD EPYC).", "r²SCAN relaxation in a fixed cell, 23 runs (72 atoms, 16 k-points, spin-polarised): from 5.9 min (5 steps) to 36 min (28 steps) on 16 vCPUs (AMD EPYC), summing to 6.4 h.", "r²SCAN single point, 2 runs (36 atoms, spin-polarised): 45 s (32 k-points) and 2.5 min (216 k-points) on 16 vCPUs (AMD EPYC).", "r²SCAN single point, 3 runs (72 atoms, 108 k-points, spin-polarised): 10 to 15 min each on 32 vCPUs (AMD EPYC), summing to 38 min.", "r²SCAN relaxation in a fixed cell (72 atoms, 16 k-points, spin-polarised, 11 steps): 81 min on 16 vCPUs (AMD EPYC).", "Together these used 145 vCPU-hours.", "Its runs, timed or not, include those on the perfect crystal."]}}